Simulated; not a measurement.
{"step": "CCHCHCHCC* + O* → CCCHCHCC* + OH*", "face": "Rh(100)", "about": "Part of a network of reactions for the thermal atomic layer deposition of Rh on itself. The slab was cut from the crystal at rev-vdW-DF2's lattice (a = 3.811 Å), and is 7.6 Å thick, with its lowest 60% of atoms held. In rev-vdW-DF2 its surface energy is 14% above that of the lowest face that was tried, (111). In rev-vdW-DF2's tests of this slab with Cl, CO and an adatom, a finer k-mesh than the energies' moved an energy of adsorption by up to 0.01 eV (0.6%), a wider cell (where the site was the same) by 0.007 eV (0.4%), and more held layers by 0.02 eV (1.1%), where the percentages are of those energies' mean size.", "method": "Plane-wave PAW DFT in our DFT code. rev-vdW-DF2 made the structures and vibrations, from starts that learned potentials proposed, and r²SCAN+rVV10, optB88-vdW and RPBE are single points on those structures. optB88-vdW is close kin to rev-vdW-DF2, so their agreement shows little, and RPBE has no dispersion, so it binds large fragments too weakly. A star marks what is adsorbed. Each fragment is alone in its cell on a clean face, where a film that grows is crowded and rough. Energies are electronic, with no zero-point energy unless they say so. The slab is Rh80, with its lowest 48 atoms held, in a cell of 1.16 nm² by 25 Å, with a dipole correction. Its k-mesh is 2×2 shifted for structures and 3×3 for energies, which are extrapolated from a Gaussian smearing of 0.2 eV. Each energy had a search for lower electronic states. rev-vdW-DF2's also tested for a magnet, and the other methods have spin only where it found one. Wavenumbers are with the slab held still, so by the reduced mass the stretch of a bond to one of its atoms is too low, by up to about half where that atom is much the lighter. Reactants and products are each at their lowest found, and apart, from runs that aren't among those timed here. Atoms count as bonded within 1.22 times the sum of their covalent radii plus 0.1 Å, and hollows of different stacking aren't told apart.", "search": "The learned potential PET-MAD began 18 scans and 40 guesses with the bonds half made, and refined the lowest, which it also tried at 24 other places. Another learned potential climbed from 32 copies of the lowest tops. DFT tried 3 of the lowest paths, and a lower one may exist. Moves between sites and conformers are taken to be faster than the step. One calculator jumped between all these structures, which is the likely cause of any warning on its trajectory's energy.", "known_errors": ["Against 15 barriers of small molecules on Ru, Rh, Ir and NiAl, derived from measurements (three are those of functionals that match molecular beams, one of them RPBE), the mean absolute error was 0.41 eV (46% of the mean size) in rev-vdW-DF2, 0.50 (55%) in r²SCAN+rVV10, 0.35 (39%) in optB88-vdW and 0.16 (18%) in RPBE. On average rev-vdW-DF2 put the 7 from the gas 0.56 eV (77%) too low, the 5 splittings on the surface 0.29 eV (31%) too low and the 3 recombinations 0.28 eV (22%) too high. In rev-vdW-DF2, 29 differences between them of over 0.2 eV (0.87 on average) were 58% off, and 86% had the right sign. So rev-vdW-DF2 missed our pass mark (0.2 eV and 25%, with differences under 50% off and 85% right in sign). RPBE met it. Trends between faces are barely tested. No measured case had a halogen, a precursor or a large ligand, or was on Mo or a silicide.", "A random 162 steps were searched again on PET-MAD alone, about three times as hard and from another seed. In rev-vdW-DF2 its top was over 0.1 eV lower (about 14% of a typical barrier) in 24, and that much higher in 11. Only 10 of the lower ones were converged saddles that lead to the products, and those were at most 0.5 eV lower.", "As a test of the program alone, VASP made r²SCAN+rVV10 single points on the same structures for 1099 steps of smaller fragments without spin. Its barriers differed from our DFT code's by a mean 0.004 eV (0.6% of their mean size), and by at most 0.03."], "outcome": "The top is a saddle that was converged on DFT's forces, with a negative curvature along its mode. DFT relaxations from its two sides gave the structures before and after it. Those could stop at 0.05 eV/Å, so either may be a shelf and no true minimum.", "top_above_the_reactants_eV": {"rev-vdW-DF2": 1.5, "r²SCAN+rVV10": 1.61, "optB88-vdW": 1.55, "RPBE": 1.54, "range": "0.11 eV, 7% of their mean size (0.11 eV without RPBE)"}, "reaction_energy_eV": {"rev-vdW-DF2": -0.18, "r²SCAN+rVV10": -0.32, "optB88-vdW": -0.1, "RPBE": -0.03, "range": "0.29 eV, 184% of their mean size (0.22 eV without RPBE)", "signs": "too near zero to tell"}, "rates": {"about": "By transition-state theory, at kT/h over the highest in free energy of the top and the two sides, with no tunnelling, diffusion or count of equivalent paths. Where two fragments meet, a constant is per site, and is to be multiplied by both coverages. The adsorbate's atoms vibrate harmonically on a rigid slab, with imaginary modes and those under 50 cm⁻¹ raised to that, which understates the entropy of what is loosely bound.", "°C": [200, 300, 400], "forward": {"rev-vdW-DF2_zero_point_change_to_the_top_eV": -0.16, "rev-vdW-DF2_prefactor_over_the_top_at_300_°C_per_s": "4.0e+12", "log10_rate_constant_per_s": {"rev-vdW-DF2": [-1.8, 0.8, 2.6], "r²SCAN+rVV10": [-2.9, -0.2, 1.7], "optB88-vdW": [-2.3, 0.3, 2.2], "RPBE": [-2.1, 0.5, 2.3], "range": [1.1, 1.0, 0.9], "range_without_RPBE": [1.1, 1.0, 0.9]}}, "backward": {"rev-vdW-DF2_zero_point_change_to_the_top_eV": -0.16, "rev-vdW-DF2_prefactor_over_the_top_at_300_°C_per_s": "1.1e+13", "log10_rate_constant_per_s": {"rev-vdW-DF2": [-3.3, -0.4, 1.7], "r²SCAN+rVV10": [-5.8, -2.5, -0.1], "optB88-vdW": [-2.9, 0.0, 2.0], "RPBE": [-2.0, 0.7, 2.6], "range": [3.8, 3.2, 2.7], "range_without_RPBE": [2.9, 2.5, 2.1]}}}, "in_rev-vdW-DF2": {"apart": {"CCHCHCHCC*": "C to 4 Rh (×2); C to 2 Rh; C to 1 Rh", "O*": "O to 4 Rh", "CCCHCHCC*": "C to 4 Rh (×2); C to 2 Rh (×2); C to 1 Rh (×2)", "OH*": "O to 2 Rh"}, "along_the_path": {"before": {"eV_against_the_top_on_the_structures_mesh": -1.35, "parting_C7–H8_Å": 1.1, "forming_H8–O10_Å": 2.92, "bonded": "C to 4 Rh (×2); C to 2 Rh; C to 1 Rh; O to 2 Rh"}, "top": {"eV_against_the_top_on_the_structures_mesh": 0.0, "parting_C7–H8_Å": 1.5, "forming_H8–O10_Å": 1.24, "bonded": "C to 4 Rh (×2); C to 2 Rh; C to 1 Rh; O to 2 Rh"}, "after": {"eV_against_the_top_on_the_structures_mesh": -1.38, "parting_C7–H8_Å": 3.28, "forming_H8–O10_Å": 0.98, "bonded": "C to 4 Rh (×2); C to 2 Rh (×2); O to 2 Rh"}}, "at_the_top": {"bonds_to_the_slab_Å": {"C1–Rh(s)": [2.04, 2.1, 2.17, 2.28], "C2–Rh(s)": [2.03, 2.19], "C7–Rh(s)": [2.14], "C9–Rh(s)": [2.05, 2.13, 2.14, 2.16], "O10–Rh(s)": [2.01, 2.02]}, "own_bonds_Å": {"C1–C2": 1.39, "C2–C3": 1.42, "C3–C5": 1.39, "C5–C7": 1.45, "C7–C9": 1.41, "H8–O10": 1.24}, "bader_charge_e": -1.49, "bader_charges_e": {"C1": -0.33, "C2": -0.24, "C3": 0.04, "C5": 0.02, "C7": -0.24, "C9": -0.4, "O10": -0.87}, "work_function_eV": {"clean": 5.37, "with_it": 5.06}, "d_band_centre_of_the_bonded_atoms_when_clean_eV": -1.69, "largest_move_of_a_slab_atom_Å": 0.13, "wavenumbers_cm-1": "1683i 111 164 233 246 281 333 335 341 362 367 398 456 465 478 578 708 747 861 908 955 1148 1153 1210 1315 1327 1406 1460 3040 3061", "structure_Å": "C1 0.00 0.00 1.05; C2 -1.22 0.26 1.66; C3 -2.04 0.37 2.81; H4 -1.77 -0.24 3.68; C5 -3.18 1.16 2.90; H6 -3.79 1.04 3.81; C7 -3.65 2.12 1.93; H8 -5.10 2.52 1.85; C9 -2.86 2.78 0.97; O10 -6.27 2.71 1.50; Rh(s) -1.48 -1.27 0.11; Rh(s) -1.44 1.45 0.04; Rh(s) 1.24 -1.30 0.10; Rh(s) 1.24 1.39 0.08; Rh(s) -4.10 1.35 -0.02; Rh(s) -1.43 4.08 0.06; Rh(s) -4.07 4.14 0.04; Rh(s) -6.80 1.37 0.10; Rh(s) -6.77 4.11 0.12"}}, "run_times": ["a search for a fragment's poses with the learned potential PET-MAD (89 atoms): 748 s on 16 vCPUs (AMD EPYC).", "a search for a step's saddles with the learned potential PET-MAD (90 atoms): 873 s on 16 vCPUs (Intel Xeon).", "rev-vdW-DF2 search for a saddle and its ends in our DFT code, with the learned potential PET-MAD choosing the steps, 2 runs (90 atoms): 927 to 2,428 s each on 16 vCPUs (AMD EPYC, Intel Xeon).", "rev-vdW-DF2 relaxation of a slab in our DFT code (80 atoms): 67 s on 16 vCPUs (Intel Xeon).", "rev-vdW-DF2 single point on a slab in our DFT code, with a search for lower electronic states, 3 runs (80 to 90 atoms): 36 to 509 s each on 16 vCPUs (AMD EPYC, Intel Xeon).", "r²SCAN+rVV10 single point on a slab in our DFT code, with a search for lower electronic states, 2 runs (80 to 90 atoms): 157 to 346 s each on 16 vCPUs (AMD EPYC, Intel Xeon).", "optB88-vdW single point on a slab in our DFT code, with a search for lower electronic states, 2 runs (80 to 90 atoms): 58 to 129 s each on 16 vCPUs (AMD EPYC, Intel Xeon).", "RPBE single point on a slab in our DFT code, with a search for lower electronic states, 2 runs (80 to 90 atoms): 126 to 153 s each on 16 vCPUs (Intel Xeon).", "searches for saddles and their ends with a learned potential, and not DFT (90 atoms): 21 s on one shared H100.", "rev-vdW-DF2 force constants of an adsorbate by finite differences in our DFT code, 2 runs (90 atoms): 1,118 to 1,447 s each on 16 vCPUs (AMD EPYC, Intel Xeon)."]}